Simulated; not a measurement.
{"formula": "Nb5Ru6Sn", "space_group": "Immm", "property": "Mössbauer parameters", "of": {"nucleus": "99Ru"}, "method": {"name": "r²SCAN", "program": "dft", "known_error": "In our tests its isomer shifts missed 11 measured ones by 0.06 mm/s on average, of a range of 1.9."}, "notes": ["The parameters are for atoms at rest. Velocities are for the γ ray of 89.4 keV. The coupling is eQVzz, for the excited level's tabulated quadrupole moment Q of +231 mb (Stone, IAEA, INDC(NDS)-0833, 2021). A site's number counts its element's sites in the structure's order.", "The isomer shift is against Ru metal, from the density at the nucleus by a straight line that is fitted to the measured shifts of 11 sites. Four of those are complex ions, which we calculated in salts of our own choice. We haven't compared this nucleus's calculated couplings with measured ones.", "Spin–orbit coupling is left out, which can move the gradients at and beside Sn. In our tests it moved some heavy elements' by next to nothing, and Bi's in Bi₂Se₃ by over half."], "structure": {"cell": {"a": 4.354, "b": 6.772, "c": 12.904}, "sites": [["Nb", "2a", 0, 0, 0], ["Nb", "4i", 0, 0, 0.3255], ["Nb", "4j", 0.5, 0, 0.1478], ["Ru", "4h", 0, 0.2294, 0.5], ["Ru", "8l", 0, 0.2613, 0.1707], ["Sn", "2d", 0.5, 0, 0.5]], "relaxed_in": "r²SCAN", "starting_structure": "a calculated one from the Alexandria database"}, "values": {"sites": {"Ru1": {"isomer_shift_mm_per_s": -0.14, "quadrupole_coupling_mm_per_s": -0.19, "Vzz_1e21_V_per_m2": -2.51, "asymmetry": 0.28, "Vzz_axis": "along b"}, "Ru2": {"isomer_shift_mm_per_s": -0.1, "quadrupole_coupling_mm_per_s": 0.42, "Vzz_1e21_V_per_m2": 5.46, "asymmetry": 0.15, "Vzz_axis": "at 43° to its shortest bond (to Nb)"}}, "mean_isomer_shift_mm_per_s": -0.11}, "ground_state": {"method": "r²SCAN", "program": "dft", "energy_above_hull_meV_per_atom": 48, "magnetic_order": "none"}, "notes_on_the_results": {"notes": ["By Löwdin's projections, Ru1's d orbitals hold 7.42 electrons, and dxy + dx²−y² − (dxz + dyz)/2 − dz² is −0.04, with z along the axis of Vzz; Ru2's d orbitals hold 7.35 electrons, and dxy + dx²−y² − (dxz + dyz)/2 − dz² is 0.00, with z along the axis of Vzz. These counts move charge from anions to cations, so they compare only between sites with like neighbours, and to about 0.03 electron. A positive imbalance makes Vzz more positive, but uneven p orbitals, which aren't counted, often outweigh it."]}, "run_times": {"this_property": ["r²SCAN single point with electric field gradients, 2 runs (12 atoms): 11 s (480 k-points) and 34 s (1,024 k-points) on 16 vCPUs.", "r²SCAN single point (12 atoms, 480 k-points): 17 s on 16 vCPUs (Intel Xeon).", "Together these used 17 vCPU-minutes."]}}